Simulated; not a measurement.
{"formula": "Ca2HfWO6", "space_group": "P2_1/c", "property": "effective masses", "method": {"name": "r²SCAN+U without spin–orbit coupling or phonons, as the bare bands' conductivity masses, averaged over each edge's carriers at 300 K", "program": "The DFT code and BoltzTraP2 26.3.1"}, "notes": ["A carrier's mass is the harmonic mean over directions.", "The distance to the next band is the least at one k-point, among the states within 0.1 eV of the edge.", "Spin–orbit coupling on its heavy atoms can change the masses markedly.", "The moments are held in their order, which a real crystal may have lost at 300 K. Another order, even of nearly the same energy, can halve or double a heavy mass.", "These masses can depend strongly on the U, and with the same U two codes differed by a quarter in one of our tests. Real carriers in such a crystal may hop as small polarons, which are left out.", "The remaining notes are on the crystal's structure and ground state.", "The gap in r²SCAN+U may be too narrow, but a U on Mo or W can also open a gap in a crystal that is really a metal.", "The magnetic orders were compared without spin–orbit coupling, which is strong on W, and can change which is lowest.", "r²SCAN+U can choose the wrong magnetic order, or give one to a crystal that really has none."], "caution": "Some of these results are doubtful; see the notes after them.", "values": {"electron_mass_mₑ": 4.1, "electron_masses_by_direction_mₑ": {"at 2° from the normal to the ab plane": 1.7, "at 2° from a": 10, "along b": 19}, "electron_density_of_states_mass_mₑ": 4.2, "effective_density_of_conduction_states_at_300_K_per_cm3": 2.2e+20, "distance_to_the_next_conduction_band_of_its_spin_eV": 0.0, "hole_mass_mₑ": 5.4, "hole_masses_by_direction_mₑ": {"along a": 2.1, "along b": 23, "normal to the ab plane": 42}, "hole_density_of_states_mass_mₑ": 10, "effective_density_of_valence_states_at_300_K_per_cm3": 8e+20, "distance_to_the_next_valence_band_of_its_spin_eV": 0.0}, "structure": {"cell": {"a": 5.537, "b": 5.702, "c": 9.626, "beta": 125.27}, "sites": [["Ca", "4e", 0.2655, 0.052, 0.7494], ["Hf", "2a", 0, 0, 0], ["W", "2d", 0.5, 0, 0.5], ["O", "4e", 0.1525, 0.034, 0.2538], ["O", "4e", 0.2538, 0.7062, 0.056], ["O", "4e", 0.3555, 0.2084, 0.0524]], "relaxed_in": "r²SCAN+U (U = 3 eV on W)", "starting_structure": "a guess, made by putting other elements into a known structure and scaling its cell"}, "ground_state": {"method": "r²SCAN+U", "program": "dft", "energy_above_hull_meV_per_atom": 60, "magnetic_order": "antiferromagnetic"}, "notes_on_the_results": {"notes": ["The magnetic cell is twice as large as the crystal's primitive cell. That folds the bands, so the next band can be the same one, brought from another wavevector.", "The remaining notes are on the crystal's structure and ground state.", "The lowest calculated mixture of competing phases rests on the fitted energy of W, with which that metal's compounds are usually off by 0.1 eV for each of its atoms, and seldom by over 0.3. Alloys and other metal-rich compounds of W are left out in r²SCAN+U, and one of them might lower the mixture."], "on_the_method": {"known_error": "We have no test on magnets or on bands as narrow as its electrons' and holes', whose masses depend strongly on the functional and the U, and whose real carriers often hop as small polarons."}}, "run_times": {"this_property": ["r²SCAN+U single point with band energies, 6 runs (40 atoms, 96 k-points, spin-polarised): from 1.9 min (bands at 1 k-point) to 11 min (bands at 320 k-points) on 16 vCPUs (AMD EPYC), summing to 46 min.", "BoltzTraP2, band interpolation and Boltzmann transport (40 atoms, 12 bands, 515 irreducible k-points): 5 s on 4 vCPUs (AMD EPYC).", "Together these used 12 vCPU-hours."]}}